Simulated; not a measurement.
{"formula": "Bi2CuRuO6", "space_group": "P2_1/c", "property": "band gap and magnetic moments under pressure", "method": {"name": "r²SCAN, from cells of slightly less and more volume with the shape and atoms relaxed, at 0 K", "program": "dft", "known_error": "In our tests of r²SCAN on nine mostly stiff crystals without moments, the gap's dE/d ln V was on average 1.0 eV from the measured one and its dE/dP 7 meV per GPa, though a soft crystal's error per GPa can be many times that, and those tests say nothing of a magnet's slopes."}, "notes": ["The remaining notes are on the crystal's structure and ground state.", "r²SCAN binds monovalent Cu in oxides too weakly against divalent Cu and the metal, by about 0.1 eV for each Cu atom in our test against measurement. So it makes Cu₂O unstable against CuO and Cu, though the real one is stable.", "The magnetic orders were compared without spin–orbit coupling, which is strong on Ru, and can change which is lowest.", "r²SCAN can choose the wrong magnetic order, or give one to a crystal that really has none."], "caution": "Some of these results are doubtful; see the notes after them.", "values": {"gap_slope_with_pressure_meV_per_GPa": 5.0, "gap_slope_with_log_volume_eV": -0.55, "least_direct_gap_slope_with_log_volume_eV": -1.51, "log_moment_slope_with_log_volume": 0.11, "hydrostatic_bulk_modulus_GPa": 110}, "structure": {"cell": {"a": 5.488, "b": 6.019, "c": 9.404, "beta": 126.84}, "sites": [["Bi", "4e", 0.2319, 0.0692, 0.7371], ["Cu", "2a", 0, 0, 0], ["Ru", "2d", 0.5, 0, 0.5], ["O", "4e", 0.1472, 0.1658, 0.4706], ["O", "4e", 0.2681, 0.7271, 0.4394], ["O", "4e", 0.3548, 0.0389, 0.2463]], "relaxed_in": "r²SCAN", "starting_structure": "a calculated one from the Alexandria database"}, "ground_state": {"method": "r²SCAN", "program": "dft", "energy_above_hull_meV_per_atom": 81, "band_gap_eV": 0.08, "band_gap_with_spin_orbit_eV": 0.0, "magnetic_order": "antiferromagnetic"}, "notes_on_the_results": {"notes": ["With 1% less and more volume (steps of 0.01 in ln V), and the shape and atoms relaxed, in the same magnetic order, the pressure changes by +1.15 and −1.04 GPa, which is a bulk modulus of 110 GPa. Each 1% of volume changes a by 0.30%, b by 0.55% and c by 0.35%, and the angles too.", "The r²SCAN gap changes by +5 meV when squeezed and by −6 meV when stretched, so dE/d ln V is −0.55 eV and dE/dP is 5.0 meV per GPa.", "The least direct gap changes by +15 meV when squeezed and by −15 meV when stretched, so its dE/d ln V is −1.51 eV and its dE/dP is 13.8 meV per GPa.", "The integral of the spin density's size, which is 0.27 μB per atom, changes by −0.12% when squeezed and by +0.10% when stretched, so d ln m/d ln V is 0.11.", "In this method a strain lowers the structure's energy, so it is mechanically unstable, and these results are for it with its symmetry kept.", "A slope of under 1 eV in the volume is within the method's error, so even its sign is unsure.", "Spin–orbit coupling closes the gap in r²SCAN, so these values, which leave it out, may be far off.", "The remaining notes are on the crystal's structure and ground state.", "Without a U, the gap in r²SCAN of a compound with moments on an open d shell can be several times too narrow."]}, "run_times": {"this_property": ["r²SCAN relaxation in a fixed cell, 7 runs (20 atoms, 144 k-points, spin-polarised): from 28 s to 78 s (both of those: 2 steps) on 16 vCPUs, summing to 6.8 min.", "r²SCAN single point with band energies, 3 runs (20 atoms, 144 k-points, spin-polarised): from 32 s (bands at 265 k-points) to 79 s (bands at 284 k-points) on 16 vCPUs (AMD EPYC), summing to 2.8 min.", "Together these used 2.5 vCPU-hours."]}}